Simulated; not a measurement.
{"formula": "SmS", "space_group": "Fm-3m", "property": "relaxed structure and ground state", "method": {"name": "r²SCAN+U (U = 5 eV on Sm)", "program": "dft", "in_general": "The crystal is relaxed with density functional theory in a plane-wave PAW code, using r²SCAN+U, with spin. That is r²SCAN, a meta-GGA functional, with Dudarev's U of 5 eV on Sm, 5 eV on Tb and 5 eV on Tm. DFT starts from a learned potential's guess (PET-MAD or PET-OMat) where that lies near the starting structure, and from the starting structure too where the guess goes far. A few collinear magnetic orders are tried wherever a moment survives, and the relaxation keeps the starting symmetry unless such an order, or an order of the orbitals, lowers it. All this is at 0 K, for perfectly ordered crystals, without zero-point energy, spin–orbit coupling or long-range dispersion forces.", "caveats": ["The formation energy may be measured from another state of elemental Sm than the real one, which is trivalent (Temmerman et al., arXiv:cond-mat/0610263). With 4f in the valence, our tests mostly made that metal partly or wholly divalent.", "Sm's 4f electrons are in the valence, without spin–orbit coupling or multiplets, so its moment is a spin moment alone. The real Sm²⁺ ion has no moment in its ground state, since its orbital moment cancels its spin. So the magnetic order here isn't real, though in our tests with r²SCAN+U it moved the gap by 0.5 eV.", "The U of 5 eV was chosen here among published values, partly by the measured gaps of the lanthanides' sesquioxides, of which this crystal isn't one.", "Its ground states have the 4f electrons of Sm in the valence, without multiplets, so a moment is a spin moment alone. The real Sm²⁺ ion has no moment in its ground state, since its orbital moment cancels its spin. So the magnetic order here isn't real, though in our tests with r²SCAN+U it moved the gap by 0.5 eV."]}, "notes": ["Sm's 4f electrons are in the valence, without spin–orbit coupling or multiplets, so its moment is a spin moment alone. The real Sm²⁺ ion has no moment in its ground state, since its orbital moment cancels its spin. So the magnetic order here isn't real, though in our tests with r²SCAN+U it moved the gap by 0.5 eV.", "The formation energy may be measured from another state of elemental Sm than the real one, which is trivalent (Temmerman et al., arXiv:cond-mat/0610263). With 4f in the valence, our tests mostly made that metal partly or wholly divalent."], "values": {"volume_Å3_per_atom": 27.0, "density_g_per_cm3": 5.61, "formation_energy_eV_per_atom": -2.427, "band_gap_eV": 0.3, "least_direct_gap_eV": 0.54, "magnetic_order": "ferromagnetic", "net_spin_moment_μB_per_formula_unit": 6.0, "largest_atomic_spin_moment_μB": 5.87}, "structure": {"cell": {"a": 6}, "sites": [["Sm", "4a", 0, 0, 0], ["S", "4b", 0.5, 0.5, 0.5]], "relaxed_in": "r²SCAN+U (U = 5 eV on Sm)", "starting_structure": "a measured one from the Crystallography Open Database", "before_relaxation": {"space_group": "Fm-3m", "cell": {"a": 5.97}, "sites": [["Sm", "4a", 0, 0, 0], ["S", "4b", 0.5, 0.5, 0.5]]}}, "measured": ["Measured at an unlisted temperature: a = 5.970 Å (Wyckoff, Crystal Structures, volume 1, 1963; COD 9008719). The relaxed volume is 1.5% larger."], "notes_on_the_results": {"notes": ["Relaxed SmS: space group Fm-3m, 2 atoms in the primitive cell, 27.00 Å³ per atom, 5.61 g/cm³", "Neighbours: Sm has 6 S at 3.00 Å [SmS₆ octahedron]. S has 6 Sm at 3.00 Å.", "DFT ends in this structure both from the starting structure and from a learned potential's guess.", "Formation energy: −2.427 eV per atom, from rhombohedral Sm (space group R-3m, ferrimagnetic in r²SCAN+U) and orthorhombic S₈ (space group Fddd).", "Magnetism: ferromagnetic, with a net moment of 6.00 μB per formula unit (μ₀M = 1.295 T). The pairs that S bridges at over 140° are Sm–S–Sm at 6.00 Å (180°). The moments within atomic spheres, whose radii are about 0.4 of each atom's shortest bond and so grow with it, are Sm 5.87, S −0.07 μB.", "This is the lowest state found from five collinear starts. On the structure relaxed from parallel spins, rougher runs with fewer k-points give the states these energies in meV per Sm, by the share of Sm–Sm pairs that are opposed: parallel, 0; 1/3 at 4.24 Å and 1/3 at 6.00 Å, +3.7; half at 4.24 Å and all at 6.00 Å, +4.1; 2/3 at 4.24 Å and 1/3 at 6.00 Å, +7.8. With each relaxed and with the full k-points, the best other state of short period lies 4.4 meV per Sm higher. An order that turns over less often, as with two layers up and two down, or unevenly, as with one spin in four, lies closer to parallel spins, at +3.8 meV per Sm with the full k-points, but isn't counted as the best other state. The gap depends on that small lead: on the k-points of the final runs in r²SCAN+U, the opposed order at +4.4 meV per Sm has a gap about 0.5 eV wider than this one's. The list leaves out further states, from +8.5 up.", "An order of the f orbitals strains the crystal by up to 0.3%, which is averaged out in the structure above.", "Occupations of the f shells' natural orbitals, out of 1 for each spin, with U = 5 eV on Sm: Sm, majority 1.00 × 3, 0.99 × 3, 0.00 and minority 0.00 × 7.", "These electrons may settle in several states, and this is the lowest that a search found in this cell. Their orbitals have less symmetry than the starting structure, and the atoms were free to follow. A run that starts from free atoms' orbitals, with high parallel spins, ends instead in a metal. Before any relaxation, that lies 955 meV per atom above the lowest state that a search of the orbitals finds.", "Band gap (r²SCAN+U): 0.30 eV, indirect, from Γ to X. Both edges belong to the majority spin. The least direct gap within one spin is 0.54 eV, at X."]}, "run_times": {"this_calculation": ["The learned potential PET-OMat, first guess at the structure, which DFT may not use (2 atoms): 8 s on 4 vCPUs (AMD EPYC).", "r²SCAN+U single point, 24 runs (spin-polarised): from 2 s (2 atoms, 5×5×5 k-mesh, light settings) to 74 s (8 atoms, 128 k-points, light settings) on 4 vCPUs (Intel Xeon), summing to 7.2 min.", "r²SCAN+U single point, 9 runs (spin-polarised): from 3 s (2 atoms, 6×6×6 k-mesh, light settings) to 30 s (8 atoms, 64 k-points, light settings) on 16 vCPUs (Intel Xeon), summing to 93 s.", "r²SCAN+U search for the lowest filling of the orbitals, 4 runs (2 atoms, spin-polarised, light settings): from 6 s (4×4×4 k-mesh) to 39 s (50 k-points) on 4 vCPUs (Intel Xeon), summing to 76 s.", "r²SCAN+U search for the lowest filling of the orbitals (2 atoms, 50 k-points, spin-polarised, light settings): 9 s on 16 vCPUs (Intel Xeon).", "r²SCAN+U relaxation, 4 runs (2 atoms, spin-polarised): from 9 s (7×7×7 k-mesh, 3 steps) to 1.9 min (196 k-points, 2 steps) on 4 vCPUs (Intel Xeon), summing to 3.0 min.", "r²SCAN+U relaxation, 5 runs (spin-polarised): from 7 s (2 atoms, 7×7×7 k-mesh, 4 steps) to 6.3 min (8 atoms, 216 k-points, 5 steps) on 16 vCPUs (Intel Xeon), summing to 10 min.", "r²SCAN+U relaxation, with its SCF unconverged (8 atoms, 216 k-points, spin-polarised, 2 steps): 4.5 min on 16 vCPUs (Intel Xeon).", "r²SCAN+U single point with band energies, 2 runs (2 atoms, 864 k-points, spin-polarised): 4 s (bands at 20 k-points) and 9 s (bands at 247 k-points) on 16 vCPUs (Intel Xeon).", "Together these used 5.3 vCPU-hours."]}}